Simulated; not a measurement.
{"formula": "CaCd3Cl8", "space_group": "R-3m", "property": "effective masses", "method": {"name": "r²SCAN+rVV10 without spin–orbit coupling or phonons, as the bare bands' conductivity masses, averaged over each edge's carriers at 300 K", "program": "The DFT code and BoltzTraP2 26.3.1", "known_error": "In our tests against HSE06 with spin–orbit coupling, r²SCAN's mean masses were 8% off for the electrons of 12 semiconductors and 13% off for the holes of nine, which were mostly too light."}, "notes": ["A carrier's mass is the harmonic mean over directions.", "The distance to the next band is the least at one k-point, among the states within 0.1 eV of the edge.", "The remaining notes are on the crystal's structure and ground state.", "The gap of a halide in r²SCAN+rVV10 is typically 25 to 35% too narrow, by our tests."], "structure": {"cell": {"a": 7.777, "c": 17.417}, "sites": [["Ca", "3a", 0, 0, 0], ["Cd", "9e", 0.5, 0, 0], ["Cl", "6c", 0, 0, 0.2514], ["Cl", "18h", 0.1617, 0.8383, 0.5842]], "relaxed_in": "r²SCAN+rVV10", "starting_structure": "a calculated one from the Alexandria database"}, "values": {"electron_mass_mₑ": 0.41, "electron_masses_by_direction_mₑ": {"in the ab plane": 0.39, "along c": 0.47}, "electron_density_of_states_mass_mₑ": 0.41, "effective_density_of_conduction_states_at_300_K_per_cm3": 6.5e+18, "conduction_bottom_at": "Γ", "distance_to_the_next_conduction_band_eV": 0.74, "hole_mass_mₑ": 2.8, "hole_masses_by_direction_mₑ": {"in the ab plane": 4.5, "along c": 1.6}, "hole_density_of_states_mass_mₑ": 12, "effective_density_of_valence_states_at_300_K_per_cm3": 1e+21, "valence_top_at": "Γ", "distance_to_the_next_valence_band_eV": 0.0}, "ground_state": {"method": "r²SCAN+rVV10", "program": "dft", "energy_above_hull_meV_per_atom": 16, "magnetic_order": "none"}, "run_times": {"this_property": ["r²SCAN+rVV10 single point with band energies, 2 runs (12 atoms, 3×3×3 k-mesh): 12 s (bands at 11 k-points) and 15 s (bands at 31 k-points) on 4 vCPUs.", "r²SCAN+rVV10 single point with band energies, 4 runs (12 atoms, 3×3×3 k-mesh): from 10 s (bands at 190 k-points) to 14 s (bands at 320 k-points) on 16 vCPUs (Intel Xeon), summing to 48 s.", "BoltzTraP2, band interpolation and Boltzmann transport (12 atoms, 8 bands, 361 irreducible k-points): 25 s on 4 vCPUs (AMD EPYC).", "Together these used 16 vCPU-minutes."]}}